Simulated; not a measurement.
{"formula": "VCr3Al2", "space_group": "P4mm", "property": "magnetic ground state among collinear orders", "method": {"name": "r²SCAN", "program": "dft", "known_error": "On metals of V to Ni other than oxides and halides in our tests, it told rightly whether a magnet has a net moment or is an antiferromagnet in 82 of 96, made strong magnets' net moments 14% too large on average, and gave moments to 13 of 22 that have no magnetic order. Its competing phases and elements may have used any of our builds. Put on one zero, their energies agreed within 0.13 meV per atom in nine of ten, but about one magnetic run in fifty ended in another state."}, "notes": ["The moments are spins alone, and a site's is that within a sphere whose radius is about 0.4 of its atom's shortest bond.", "A label such as Cr1 counts that element's sites, in the structure's order.", "Moments that are too large can reverse the polarisation's sign, as they do in iron.", "r²SCAN puts the magnetic metals Cr, Fe and Co too low in energy beside many of their compounds, so one that has been made can seem unstable, most of all where that element is among its competing phases.", "In our tests r²SCAN made most magnetic metals' net moments too large, a few by over half. A weak moment can be several times too large, and even a large one may not be real."], "caution": "Some of these results are doubtful; see the notes after them.", "structure": {"cell": {"a": 3.047, "c": 8.826}, "sites": [["V", "1a", 0, 0, 0], ["Cr", "1a", 0, 0, 0.3601], ["Cr", "1b", 0.5, 0.5, 0.5052], ["Cr", "1b", 0.5, 0.5, 0.8598], ["Al", "1a", 0, 0, 0.6863], ["Al", "1b", 0.5, 0.5, 0.1796]], "relaxed_in": "r²SCAN", "starting_structure": "a guess, made by putting other elements into another crystal's structure, and relaxing or resizing it with learned potentials"}, "values": {"magnetic_order": "ferrimagnetic", "kind_of_order_is_decided_in_this_method": true, "net_moment_μB_per_formula_unit": 0.39, "magnetisation_T": 0.056, "site_moments_μB": {"V": -1.42, "Cr1": -2.45, "Cr2": 2.47, "Cr3": 1.93, "Al1": -0.08, "Al2": 0.05}, "spin_polarisation_at_fermi_level_percent": -33, "list_of_orders": [{"order": "the ground state's order (spins opposed in all of the Cr3–V pairs at 2.48 Å, all of the Cr1–Cr2 pairs at 2.51 Å, none of the Cr2–Cr3 pairs at 3.13 Å, none of the Cr1–V pairs at 3.18 Å and none at 5.65 Å)", "energy_meV_per_magnetic_atom": 0}, {"order": "spins opposed in all of the Cr3–V pairs at 2.48 Å, all of the Cr1–Cr2 pairs at 2.51 Å, none of the Cr2–Cr3 pairs at 3.13 Å, all of the Cr1–V pairs at 3.18 Å and none at 5.65 Å", "energy_meV_per_magnetic_atom": 26}, {"order": "spins opposed in all of the Cr3–V pairs at 2.48 Å, all of the Cr1–Cr2 pairs at 2.51 Å, all of the Cr2–Cr3 pairs at 3.13 Å, none of the Cr1–V pairs at 3.18 Å and all at 5.65 Å", "energy_meV_per_magnetic_atom": 27}]}, "ground_state": {"method": "r²SCAN", "program": "dft", "energy_above_hull_meV_per_atom": 36}, "notes_on_the_results": {"notes": ["By their coarse meshes of k-points, the list's energies can be several meV off.", "The polarisation is averaged over about 0.1 eV, and is negative since it favours the minority spin.", "Spins are opposed in all of the Cr3–V pairs at 2.48 Å and in all of the Cr1–Cr2 pairs at 2.51 Å.", "This is the lowest state found from 37 collinear starts. The list's distances and energies, per V or Cr atom, are from rougher runs with fewer k-points, on the structure relaxed from parallel spins. Some spins of a parallel start turned over by themselves, so there is no relaxed parallel state to compare with. The list leaves out further states, from +86 up."]}}